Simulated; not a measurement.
{"formula": "Al3RuC3", "space_group": "R-3m", "property": "random alloy", "of": {"alloy": "(Al1-xRux)4C3", "x": 0.25}, "method": {"name": "r²SCAN on a special quasirandom cell of 56 atoms, at 0 K and without the entropy of mixing", "program": "The DFT code, and icet 4.0 for the arrangement", "known_error": "We have no test on such alloys, and in our tests on eight alloys of two metals, the mixing energy missed the measured or fitted one by 17 meV per atom on average, and by 48 in Cu–Au."}, "notes": ["Al and Ru differ by an odd number of valence electrons. The cell has no spin and no defect to compensate that, where a real alloy may trap or compensate its carriers.", "The distances are means over each shared site's 4 nearest atoms.", "Ru is spread evenly over 2 kinds of site, though real atoms may prefer one."], "values": {"mixing_energy_meV_per_atom": 181.3, "interaction_parameter_eV_per_shared_site": 1.692, "formation_energy_eV_per_atom": 0.116, "density_g_per_cm3": 4.45, "volume_Å3_per_atom": 11.63, "volume_above_vegards_law_percent": 1.3, "mean_nearest_neighbour_distances_Å": {"Al–C": 2.06, "Ru–C": 2.12}}, "structure": {"cell": {"a": 3.375, "c": 24.779}, "sites": [[{"Al": 0.75, "Ru": 0.25}, "6c", 0, 0, 0.129], [{"Al": 0.75, "Ru": 0.25}, "6c", 0, 0, 0.2968], ["C", "3a", 0, 0, 0], ["C", "6c", 0, 0, 0.2169]], "relaxed_in": "r²SCAN", "starting_structure": "one between the relaxed Al4C3 and Ru4C3, both begun in the structure of Al4C3, which is a measured one from the Crystallography Open Database"}, "ground_state": {"method": "r²SCAN", "program": "dft", "energy_above_hull_meV_per_atom": 500}, "notes_on_the_results": {"notes": ["The cell has no gap in r²SCAN, so HSE06 wasn't run.", "By a learned potential, Ru4C3 would distort in this structure and gain 4 meV per atom. Its energy and volume leave that out, while the alloy's cell was free to distort, so the mixing energy may be too low, and the departure from Vegard's law may be the distortion's.", "Among measured and predicted phases the hull is of RuAl2 (Fddd), C and Al4C3 (R-3m), and lies 319 meV per atom below the end members in this structure, from which the mixing energy is taken.", "The mixing energy takes the end members on the cell's own k-points, and would be 181.3 meV per atom with them on their usual meshes. In our tests on small cells of metals, the k-points left errors of up to 4 meV per atom in the mixing energy.", "Neither end member was found to have moments, and the cell was calculated without spin. Another cell, which was started with parallel spins on Ru, gave a mixing energy of 181.3 meV per atom, at x = 0.25.", "The structure is the supercell's average, in Al4C3's symmetry, and the atoms lie up to 0.45 Å from its sites. A learned potential took the relaxation's first steps, and DFT finished it.", "The formation energy is relative to fcc Al, hcp Ru and graphite."]}, "run_times": {"this_property": ["r²SCAN single point, 2 runs (7 atoms): 3 s (121 k-points, spin-polarised) and 3 s (578 k-points) on 4 vCPUs (AMD EPYC).", "r²SCAN relaxation (7 atoms, 121 k-points, 5 steps): 3 s on 4 vCPUs (AMD EPYC).", "r²SCAN single point with band energies, 2 runs (7 atoms, 121 k-points): 3 s (bands at 95 k-points) and 9 s (bands at 22 k-points) on 4 vCPUs.", "The learned potential PET-MAD, first guess at the structure, which DFT may not use (7 atoms): 16 s on 4 vCPUs (AMD EPYC).", "r²SCAN single point, 8 runs (7 atoms): from 6 s (432 k-points, light settings) to 30 s (1,200 k-points) on 4 vCPUs (AMD EPYC), summing to 98 s.", "r²SCAN single point, 2 runs (56 atoms, 150 k-points): 85 s each on 16 vCPUs (AMD EPYC).", "r²SCAN relaxation, 4 runs (7 atoms): from 8 s (256 k-points, 3 steps) to 22 s (144 k-points, spin-polarised, 9 steps) on 4 vCPUs (AMD EPYC), summing to 64 s.", "r²SCAN relaxation, 3 runs (56 atoms, 72 k-points): from 2.2 min (7 steps) to 4.0 min (spin-polarised, 6 steps) on 16 vCPUs (AMD EPYC), summing to 9.8 min.", "r²SCAN single point with band energies (7 atoms, 675 k-points, bands at 276 k-points): 17 s on 4 vCPUs (AMD EPYC).", "The learned potential PET-OMat, relaxations of the shaken end members, with the choice of their supercell (56 atoms): 55 s on 4 vCPUs (AMD EPYC).", "icet and the learned potential PET-OMat, search for a special quasirandom structure, and its relaxation to start DFT from (56 atoms): 54 s on 4 vCPUs (AMD EPYC).", "r²SCAN relaxation, unconverged, 4 runs (56 atoms, 72 k-points): from 1.9 min (7 steps) to 7.3 min (spin-polarised, 6 steps) on 16 vCPUs (AMD EPYC), summing to 19 min.", "Together these used 8.9 vCPU-hours.", "Its runs, timed or not, include those on its pure end members."]}}